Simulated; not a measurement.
{"formula": "Ba2CaSn2Sb4", "space_group": "C2/m", "property": "optical response and colour of a metal", "method": {"name": "r²SCAN+rVV10", "program": "dft", "known_error": "In our tests on 21 metals, its reflectance near 633 nm missed the measured one by 4 percentage points in the median, but by 19 to 28 in copper, TiN and AuAl₂, and in an earlier test by 38 in VN."}, "notes": ["The spectrum is that of independent particles, without local fields or spin–orbit coupling. The free electrons' damping isn't calculated, but taken as 0.1 eV. The transitions between bands are smeared by 0.1 eV, and their lifetimes, which would smooth peaks and dips, are left out.", "A reflectance is a flat surface's at normal incidence, and the colour is that of its mirror reflection in daylight. They and ε are means over polarisations. The film is free-standing and has that mean ε, and the sunlight is AM1.5G. The sphere is far smaller than the wavelength, and a value for a range is a mean over photon energy. The dip is the lowest clear local minimum from 390 to 750 nm, and its place is only rough.", "The lowest plasmon is taken as the first energy at which ε₁ rises through zero with an ε₂ under 2, or under 5 if that zero is sharp. The strongest peak of energy loss can lie far higher. Over 8 eV ε₁ often grazes zero, so the plasmon can be many eV wide, and another zero could have counted. Its energy hasn't been tested against measurement."], "values": {"unscreened_plasma_energy_of_free_electrons_eV": 2.72, "least_unscreened_plasma_energy_over_polarisations_eV": 1.46, "polarisation_of_plasmon_and_onset": "in the direction in which the crystal conducts best", "lowest_plasmon_eV": 11.66, "interband_onset_eV": null, "reflectance_percent": {"450 nm": 51, "550 nm": 45, "633 nm": 39, "650 nm": 39}, "permittivity_at_633_nm": {"ε1": 11, "ε2": 12}, "dip_in_reflectance": {"wavelength_nm": 690, "reflectance_percent": 38}, "interband_ε2": {"0.5 eV": 31, "0.75 eV": 29, "1 eV": 20, "1.25 eV": 14, "1.5 eV": 11, "2 eV": 12, "3 eV": 16, "5 eV": 6.9}, "colour_CIELAB": {"L*": 72, "a*": -3, "b*": -6, "C*": 7}, "sunlight_absorbed_by_an_opaque_piece_percent": 52, "daylight_through_a_10_nm_film_percent": 27, "width_of_hyperbolic_range_eV": 0.0, "absorption_of_a_small_sphere_in_water_um2_per_um3": {"400 to 700 nm": 12, "700 to 1350 nm": 7.4}, "mean_interband_ε2_from_800_to_2500_nm": 21}, "structure": {"cell": {"a": 16.327, "b": 5.366, "c": 7.294, "beta": 107.86}, "sites": [["Ba", "4i", 0.1373, 0, 0.6048], ["Ca", "2a", 0, 0, 0], ["Sn", "4i", 0.3409, 0, 0.9741], ["Sb", "4i", 0.2069, 0, 0.1929], ["Sb", "4i", 0.4963, 0, 0.7124]], "relaxed_in": "r²SCAN+rVV10", "starting_structure": "a calculated one from the Alexandria database"}, "ground_state": {"method": "r²SCAN+rVV10", "program": "dft", "energy_above_hull_meV_per_atom": 56, "magnetic_order": "none"}, "notes_on_the_results": {"notes": ["The free electrons' plasma energy is 2.72 eV (3.3 along b, 3.0 at 6° from c and 1.5 nearly perpendicular to the bc plane). The plasmon is given for light polarised in the direction in which the crystal conducts best. That polarisation's ε₁ first rises through zero at 0.49 eV, but with an ε₂ of 45 that is too damped to count as a plasmon. The lowest zero that is sharp, or has little loss, is the plasmon at 11.66 eV.", "Up to 8 eV, the mean ε₂ of the transitions between bands has local peaks of 36 at 0.6 eV and 19 at 2.7 eV. For light polarised in the direction in which the crystal conducts best, the ε₂ of the transitions between bands is already over 1 at 0.3 eV, the lowest energy that is looked at, so no onset is given. A clear window, in which it stays under 1 just above the plasmon, is looked for only where the plasmon lies under 5 eV.", "At 633 nm, by axis, ε is 5.0 + 9.5i along b, 11 + 9.1i nearly perpendicular to the ab plane and 17 + 17i at 5° from a. Depending on the polarisation, the reflectance runs from 35 to 47%, a contrast of 12 points.", "Between 0.5 and 5 eV, a small sphere of it in water absorbs with its most prominent peak at 1.68 eV, where its cross-section for each volume is 10 μm² per μm³ and ε is 0.25 + 10i for the polarisation that absorbs most. By 5 eV that cross-section has risen further, to 78. The sphere's plasmon needs ε₁ near −3.5 and a small ε₂.", "From 0.3 eV, the lowest energy that is looked at, to 1.66 eV, ε₁ is negative for one polarisation and positive for another, and that is the widest of several such stretches. But to count as hyperbolic it has to be larger in size than ε₂ in both, and no such range is 0.05 eV wide. Within that stretch it comes nearest at 0.35 eV, where ε is −36 + 54i along b and 8.5 + 14i at 6° from a."]}, "run_times": {"this_property": ["r²SCAN+rVV10 single point with independent-particle optics (9 atoms, 243 k-points, 156 bands, k·p interpolation between the k-points): 52 s on 16 vCPUs (AMD EPYC)."]}}